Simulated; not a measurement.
{"fragment": "CHCCHCH2CHC", "formula": "C6H5", "face": "Pt(111)", "about": "Part of a network of reactions for the thermal atomic layer deposition of Pt on itself. The slab was cut from the crystal at rev-vdW-DF2's lattice (a = 3.954 Å), and is 6.8 Å thick, with its lowest 50% of atoms held. In rev-vdW-DF2's tests of this slab with Cl, CO and an adatom, a finer k-mesh than the energies' moved an energy of adsorption by up to 0.02 eV (1.5%), a wider cell (where the site was the same) by 0.03 eV (1.7%), and more held layers by 0.04 eV (2.7%), where the percentages are of those energies' mean size.", "method": "Plane-wave PAW DFT. rev-vdW-DF2 made the structures and vibrations, from starts that learned potentials proposed, and r²SCAN+rVV10, optB88-vdW and RPBE are single points on those structures. optB88-vdW is close kin to rev-vdW-DF2, so their agreement shows little, and RPBE has no dispersion, so it binds large fragments too weakly. A star marks what is adsorbed. Each fragment is alone in its cell on a clean face, where a film that grows is crowded and rough. Energies are electronic, with no zero-point energy unless they say so. The slab is Pt76, with its lowest 38 atoms held, in a cell of 1.29 nm² by 25 Å, with a dipole correction. Its k-mesh is 2×2 shifted for structures and 3×3 shifted for energies, which are extrapolated from a Gaussian smearing of 0.2 eV. Each energy had a search for lower electronic states. rev-vdW-DF2's also tested for a magnet, and the other methods have spin only where it found one. Free molecules and solids were relaxed in rev-vdW-DF2 too, in cells and meshes of their own, and each method has one cutoff for them and the slab. Atoms count as bonded within 1.22 times the sum of their covalent radii plus 0.1 Å, and hollows of different stacking aren't told apart. Wavenumbers are with the slab held still, so by the reduced mass the stretch of a bond to one of its atoms is too low, by up to about half where that atom is much the lighter.", "search": "The learned potential PET-MAD relaxed 112 starts, which were made by docking it at random sites. It then tried 96 changes to the lowest. Another learned potential relaxed 144 more starts. DFT relaxed 4 of the proposed structures.", "known_errors": ["Against 9 binding energies of H, O and small molecules on Ru, Rh and Ir, derived from measurements, the mean absolute error was 0.33 eV (29% of the mean size) in rev-vdW-DF2, 0.49 (43%) in r²SCAN+rVV10, 0.33 (29%) in optB88-vdW and 0.29 (25%) in RPBE. In rev-vdW-DF2, all of them were too strong. RPBE's error is mostly that of NH₃ and two alkanes, which it binds too weakly or not at all. In rev-vdW-DF2, 7 differences between them of over 0.2 eV (0.61 on average) were 25% off, and 100% had the right sign. So rev-vdW-DF2 missed our pass mark (0.2 eV and 25%, with differences under 50% off and 85% right in sign). Trends between faces are barely tested. No measured case had a halogen, a precursor or a large ligand, or was on Mo or a compound.", "A random 75 early fragments were searched again, about three times as hard and from another seed. In rev-vdW-DF2 that found a state over 0.1 eV lower (3% of a mean formation energy) in 6 of them, by at most 0.8 eV. The larger ones among them had had about 50 to 65 starts on PET-MAD, where later ones have 112."], "first_starts_that_became_something_else_on_PET-MAD": {"cyclo[CCHCCHCH2CH]*": 3, "CHCCH2CHCCH*": 1, "cyclo[CCCHCH2CHCH]*": 1, "CHCCHCHCHC* + H*": 1}, "formation_energy_eV": {"reaction": "6 CH4(g) → CHCCHCH2CHC* + 9.5 H2(g)", "rev-vdW-DF2": 5.73, "r²SCAN+rVV10": 6.06, "optB88-vdW": 5.97, "RPBE": 8.06, "range": "2.33 eV, 36% of their mean size (0.33 eV without RPBE)", "signs": "agree"}, "in_rev-vdW-DF2": {"bonded": "C to 3 Pt; C to 1 Pt (×2); C to 2 Pt (×2)", "bonds_to_the_slab_Å": {"C1–Pt(s)": [1.96, 2.0, 2.1], "C2–Pt(s)": [2.21], "C7–Pt(s)": [2.14], "C9–Pt(s)": [2.02, 2.21], "C10–Pt(s)": [2.06, 2.12]}, "own_bonds_Å": {"C1–C2": 1.41, "C2–C4": 1.51, "C4–C7": 1.53, "C7–C9": 1.47, "C9–C10": 1.41}, "bader_charge_e": -0.23, "bader_charges_e": {"C1": -0.25, "C2": -0.03, "C4": 0.06, "C7": -0.01, "C9": -0.16, "C10": -0.12}, "work_function_eV": {"clean": 5.95, "with_it": 4.96}, "d_band_centre_of_the_bonded_atoms_when_clean_eV": -2.18, "largest_move_of_a_slab_atom_Å": 0.24, "wavenumbers_cm-1": "192 217 297 332 340 361 440 456 461 492 581 596 729 769 814 849 870 955 967 1031 1048 1170 1175 1228 1284 1344 1373 1406 2852 2973 2978 3033 3036", "poses_and_their_eV_above_it_on_the_structures_mesh": [["C to 3 Pt; C to 1 Pt (×2); C to 2 Pt (×2)", 0.0], ["C to 3 Pt; C to 1 Pt (×2); C to 2 Pt (×2)", 0.02], ["C to 3 Pt; C to 1 Pt (×2); C to 2 Pt (×2)", 0.06], ["C to 3 Pt; C to 1 Pt (×2); C to 2 Pt", 0.24]], "structure_Å": "C1 0.00 0.00 1.14; C2 -0.58 -0.81 2.13; H3 0.09 -1.47 2.70; C4 -1.88 -0.47 2.83; H5 -2.40 -1.40 3.10; H6 -1.62 0.04 3.79; C7 -2.86 0.44 2.08; H8 -3.78 0.58 2.65; C9 -2.34 1.67 1.49; C10 -2.49 3.07 1.63; H11 -2.86 3.58 2.53; Pt(s) -0.83 -1.62 0.09; Pt(s) -0.95 1.38 0.04; Pt(s) 1.66 0.20 0.12; Pt(s) -3.38 -0.37 0.16; Pt(s) -3.75 2.53 0.02; Pt(s) -1.41 4.12 0.23"}, "run_times": ["a search for a fragment's poses with the learned potential PET-MAD (87 atoms): 696 s on 16 vCPUs (AMD EPYC).", "relaxations with a learned potential, and not DFT (87 atoms): 17 s on one shared H100.", "rev-vdW-DF2 relaxation of a slab, 5 runs (76 to 87 atoms): 85 to 295 s each on 16 vCPUs (AMD EPYC, Intel Xeon).", "rev-vdW-DF2 single point on a slab, with a search for lower electronic states, 3 runs (76 to 87 atoms): 26 to 490 s each on 16 vCPUs (AMD EPYC).", "r²SCAN+rVV10 single point on a slab, with a search for lower electronic states, 2 runs (76 to 87 atoms): 201 to 276 s each on 16 vCPUs (AMD EPYC).", "optB88-vdW single point on a slab, with a search for lower electronic states, 2 runs (76 to 87 atoms): 103 to 106 s each on 16 vCPUs (AMD EPYC).", "RPBE single point on a slab, with a search for lower electronic states, 2 runs (76 to 87 atoms): 88 to 287 s each on 16 vCPUs (Intel Xeon).", "rev-vdW-DF2 force constants of an adsorbate by finite differences in the DFT code, 2 runs (87 atoms): 1,604 to 1,981 s each on 16 vCPUs (Intel Xeon)."]}